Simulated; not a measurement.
{"formula": "ScTa2Al4", "space_group": "I4/mmm", "property": "plasma frequency and Fermi velocity", "method": {"name": "r²SCAN", "program": "The DFT code and BoltzTraP2 26.3.1", "known_error": "In our tests on 28 metals, its plasma frequencies missed the measured ones by 13% in the median and were mostly too high, most of all in the magnets Fe and FeSn, at 1.7 and 2.6 times the measured."}, "notes": ["BoltzTraP2 interpolated the bands from 405 irreducible k-points. The sums over the Fermi surface are at 300 K, without spin–orbit coupling. The plasma frequency is Drude's, unscreened. All electrons are taken to have one mean free path λ, which isn't calculated. Correlations that make electrons heavier are left out."], "structure": {"cell": {"a": 6.749, "c": 5.422}, "sites": [["Sc", "2a", 0, 0, 0], ["Ta", "4d", 0, 0.5, 0.25], ["Al", "8h", 0.3033, 0.3033, 0]], "relaxed_in": "r²SCAN", "starting_structure": "a calculated one from the Alexandria database"}, "values": {"plasma_frequency_eV": 3.91, "rms_fermi_velocity_1e5_m_per_s": 5.49, "resistivity_times_mean_free_path_1e-16_ohm_m2": 18.2, "lowest_plasma_frequency_eV": 3.82, "highest_plasma_frequency_eV": 4.1, "resistivity_times_mean_free_path_along_best_axis_1e-16_ohm_m2": 17.1, "resistivity_times_mean_free_path_along_worst_axis_1e-16_ohm_m2": 18.8}, "ground_state": {"method": "r²SCAN", "program": "dft", "energy_above_hull_meV_per_atom": 25, "magnetic_order": "none"}, "notes_on_the_results": {"notes": ["The plasma frequency is 3.82 eV in the ab plane and 4.10 along c, with a root mean square of 3.91. On their own k-mesh, these sums have 0.34 states per eV and atom at the Fermi level.", "The resistivity times λ is 18.8 × 10⁻¹⁶ Ω m² in the ab plane and 17.1 along c, with a harmonic mean of 18.2."]}, "run_times": {"this_property": ["r²SCAN single point with band energies, 2 runs (7 atoms, 320 k-points): 11 s (bands at 75 k-points) and 14 s (bands at 163 k-points) on 4 vCPUs (AMD EPYC).", "r²SCAN single point with band energies, 3 runs (7 atoms, 320 k-points): from 7 s (bands at 405 k-points) to 9 s (bands at 320 k-points) on 16 vCPUs (AMD EPYC), summing to 24 s.", "BoltzTraP2, band interpolation and Boltzmann transport, 3 runs (7 atoms): from 5 s (5 bands, 75 irreducible k-points) to 6 s (6 bands, 405 irreducible k-points) on 4 vCPUs (Intel Xeon), summing to 16 s.", "Together these used 9.1 vCPU-minutes."]}}